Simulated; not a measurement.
{"material": "monolayer ZrSe₂ on NbSe₂", "family": "contacts to monolayer semiconductors", "design": {"channel": "ZrSe2", "contact": "NbSe2", "face": null}, "system": "monolayer ZrSe₂ on NbSe₂", "channel": "ZrSe₂", "contact": "NbSe₂", "contact_structure": "2H", "contact_face": "(0001)", "method": "One unstrained sheet on a slab of the contact, relaxed in r²SCAN+rVV10 by our DFT code, with 0.1 eV of Gaussian smearing, from a structure that the learned potential PET-MAD had chosen and relaxed. The free sheet's HSE06 band edges, with spin–orbit shifts from r²SCAN in VASP, are placed by the electrostatic potential at the sheet's innermost atoms. The values are the cells' weighted mean.", "check_against_measurements": {"summary": "Against published spectra of 18 monolayers on clean conductors (such as those of Bruix et al.), hole barriers were 0.20 eV off (root mean square, and 0.64 at worst), and the change from one channel to another 0.13 eV off, while three monolayer transistors' electron barriers (Xing et al. and Liu et al.) were 0.16 to 0.63 eV under the calculated ones. The change from one contact to another is much less sure: in those spectra it was 0.23 eV off, no better than predicting no change (0.20), and in devices, mostly of thicker flakes that were calculated as one sheet, it was 0.34 eV off against 0.42, a gain that rests on one laboratory's series, with only 5 of 14 large calculated changes measured at half their size or more. One more measured contact gave no result, as its relaxation didn't settle. A later comparison, with one spectrum each of MoSSe, WSSe, PtTe₂, phosphorene, arsenene and PbI₂ (such as that of Sakano et al.), was worse: their hole barriers were 0.38 eV off (0.73 for phosphorene), and a change of channel 0.41 eV, against 0.73 for predicting none. Beyond those, only the dichalcogenides of Mo and W, PtSe₂, InSe and GaSe were compared. The other properties, the metallic compounds and most of the other contacts weren't.", "properties": {"electron barrier": {"bar": "missed, with an error of 0.23 eV in a change of contact in spectra, against 0.20 for predicting no change, though it met the bar in devices and, over all the spectra, for a change of channel", "least_change_taken_as_resolved": "0.45 eV"}, "hole barrier": {"bar": "missed, with an error of 0.23 eV in a change of contact in spectra, against 0.20 for predicting no change, though it met the bar in devices and, over all the spectra, for a change of channel", "least_change_taken_as_resolved": "0.45 eV"}}, "failed": {"a barrier's change between two contacts, against spectra": "an error in a change of 0.23 eV, against a bar of 0.40 and 0.20 for predicting no change, though it beat that against devices"}}, "limits": "This is an ideal, clean and static contact to an undoped sheet, unlike a metal that is evaporated straight onto one. The free sheet's edges are moved rigidly, which leaves out the contact's screening of the gap and the mixing of their states. Barriers read from transistors can be far lower. Only pure Fe, Co and Ni have spin, and no charge density wave is looked for, though a contact's free top layer can relax into one. The sheet can shift one thin slab's work function by up to about 0.3 eV.", "definitions": "The electron barrier is the sheet's conduction edge less the Fermi level, and the hole barrier the Fermi level less its valence edge. The spacing is between the two facing planes of atoms. The work of separation parts the two without letting either relax.", "free_sheet": {"structure": "1T", "lattice_A": [3.792, 3.792], "ionisation_energy_eV": 6.015, "electron_affinity_eV": 4.972}, "values": {"electron_barrier_eV": 0.751, "hole_barrier_eV": 0.292, "work_function_of_slab_underside_eV": 5.802, "vacuum_level_change_on_adding_sheet_eV": -0.089, "rigid_work_of_separation_J_per_m2": 0.266, "spacing_between_outer_planes_A": 3.354}, "cells": [{"contact_thickness": "2 layers", "contact_strains": [0.004, 0.004], "area_A2": 199.28, "weight": 1, "values": {"electron_barrier_eV": 0.751, "hole_barrier_eV": 0.292, "work_function_of_slab_underside_eV": 5.802, "vacuum_level_change_on_adding_sheet_eV": -0.089, "rigid_work_of_separation_J_per_m2": 0.266, "spacing_between_outer_planes_A": 3.354}, "largest_force_eV_per_A": 0.017, "structure_from_learned_potential": {"cell_A": [[15.169, 0.0, 0.0], [-7.585, 13.137, 0.0], [0.0, 0.0, 30.134]], "symbols": ["Zr", "Se", "Se", "Zr", "Se", "Se", "Zr", "Se", "Se", "Zr", "Se", "Se", "Zr", "Se", "Se", "Zr", "Se", "Se", "Zr", "Se", "Se", "Zr", "Se", "Se", "Zr", "Se", "Se", "Zr", "Se", "Se", "Zr", "Se", "Se", "Zr", "Se", "Se", "Zr", "Se", "Se", "Zr", "Se", "Se", "Zr", "Se", "Se", "Zr", "Se", "Se", "Se", "Se", "Se", "Se", "Se", "Se", "Se", "Se", "Se", "Se", "Se", "Se", "Se", "Se", "Se", "Se", "Se", "Se", "Se", "Nb", "Nb", "Nb", "Nb", "Nb", "Nb", "Nb", "Nb", "Nb", "Nb", "Nb", "Nb", "Nb", "Nb", "Nb", "Nb", "Nb", "Nb", "Nb", "Se", "Se", "Se", "Se", "Se", "Se", "Se", "Se", "Se", "Se", "Se", "Se", "Se", "Se", "Se", "Se", "Se", "Se", "Se", "Se", "Se", "Se", "Se", "Se", "Se", "Se", "Se", "Se", "Se", "Se", "Se", "Se", "Se", "Se", "Se", "Se", "Se", "Se", "Nb", "Nb", "Nb", "Nb", "Nb", "Nb", "Nb", "Nb", "Nb", "Nb", "Nb", "Nb", "Nb", "Nb", "Nb", "Nb", "Nb", "Nb", "Nb", "Se", "Se", "Se", "Se", "Se", "Se", "Se", "Se", "Se", "Se", "Se", "Se", "Se", "Se", "Se", "Se", "Se", "Se", "Se"], "positions_A": [[3.671, 9.586, 21.57], [3.673, 11.778, 23.134], [5.578, 10.685, 20.013], [1.775, 12.866, 21.571], [1.781, 15.065, 23.132], [3.673, 13.962, 20.012], [-0.115, 16.154, 21.572], [-0.117, 18.353, 23.131], [1.781, 17.257, 20.001], [-2.018, 19.444, 21.57], [-2.014, 21.637, 23.132], [-0.121, 20.543, 20.0], [7.469, 9.588, 21.571], [7.471, 11.782, 23.134], [9.366, 10.684, 19.999], [5.568, 12.87, 21.575], [5.569, 15.069, 23.133], [7.464, 13.974, 20.012], [3.672, 16.155, 21.57], [3.674, 18.35, 23.13], [5.571, 17.254, 19.998], [1.773, 19.437, 21.567], [1.778, 21.633, 23.133], [3.678, 20.53, 20.011], [11.255, 9.583, 21.57], [11.26, 11.783, 23.13], [13.15, 10.686, 20.01], [9.361, 12.869, 21.57], [9.361, 15.065, 23.131], [11.263, 13.965, 20.0], [7.462, 16.157, 21.57], [7.47, 18.35, 23.132], [9.364, 17.246, 20.0], [5.571, 19.437, 21.57], [5.571, 21.634, 23.131], [7.472, 20.542, 20.011], [15.047, 9.589, 21.57], [15.05, 11.783, 23.133], [16.947, 10.683, 19.999], [13.154, 12.873, 21.568], [13.157, 15.065, 23.131], [15.061, 13.972, 20.002], [11.254, 16.15, 21.57], [11.258, 18.35, 23.13], [13.157, 17.253, 20.025], [9.363, 19.437, 21.567], [9.364, 21.634, 23.13], [11.256, 20.537, 19.999], [-4.391, 11.75, 16.675], [-3.996, 8.303, 16.651], [-1.191, 10.358, 16.65], [1.593, 12.442, 16.678], [-0.814, 6.902, 16.648], [1.992, 8.975, 16.675], [4.774, 11.061, 16.648], [-0.4, 3.447, 16.678], [2.394, 5.531, 16.669], [5.192, 7.6, 16.672], [7.974, 9.671, 16.677], [-0.003, -0.019, 16.647], [2.786, 2.074, 16.671], [5.583, 4.142, 16.619], [8.384, 6.209, 16.671], [5.974, 0.684, 16.669], [8.774, 2.751, 16.669], [11.566, 4.836, 16.675], [11.981, 1.384, 16.648], [-3.201, 10.15, 15.0], [-2.81, 6.668, 14.999], [0.013, 8.751, 14.999], [2.774, 10.826, 15.006], [0.4, 5.283, 15.009], [3.192, 7.375, 15.01], [5.991, 9.436, 15.007], [0.8, 1.851, 15.007], [3.562, 3.912, 14.996], [6.399, 6.01, 14.997], [9.166, 8.063, 15.01], [-6.38, 11.505, 15.006], [3.983, 0.455, 15.009], [6.794, 2.509, 14.996], [9.581, 4.602, 15.009], [-0.394, 12.219, 15.009], [9.966, 1.144, 15.007], [12.779, 3.238, 15.006], [5.585, 12.902, 14.992], [-4.394, 11.753, 13.342], [-3.999, 8.295, 13.351], [-1.195, 10.368, 13.351], [1.593, 12.442, 13.345], [-0.802, 6.904, 13.352], [1.998, 8.981, 13.342], [4.782, 11.053, 13.35], [-0.4, 3.452, 13.345], [2.39, 5.534, 13.345], [5.186, 7.604, 13.344], [7.98, 9.672, 13.346], [0.004, -0.008, 13.351], [2.789, 2.066, 13.343], [5.586, 4.144, 13.356], [8.388, 6.216, 13.345], [5.98, 0.68, 13.346], [8.784, 2.759, 13.344], [11.57, 4.832, 13.342], [11.972, 1.386, 13.351], [-2.395, 11.985, 10.316], [-1.996, 8.528, 10.316], [0.798, 10.602, 10.316], [3.593, 12.676, 10.316], [1.198, 7.145, 10.316], [3.992, 9.219, 10.316], [6.786, 11.293, 10.316], [1.597, 3.688, 10.316], [4.391, 5.762, 10.316], [7.185, 7.836, 10.316], [-5.19, 9.91, 10.316], [1.996, 0.23, 10.316], [4.79, 2.305, 10.316], [7.585, 4.379, 10.316], [10.379, 6.453, 10.316], [7.984, 0.922, 10.316], [10.778, 2.996, 10.316], [-1.597, 5.07, 10.316], [13.972, 1.613, 10.316], [-3.194, 10.141, 8.667], [-2.794, 6.684, 8.667], [0.0, 8.758, 8.667], [2.794, 10.832, 8.667], [0.399, 5.301, 8.667], [3.194, 7.375, 8.667], [5.988, 9.449, 8.667], [0.798, 1.844, 8.667], [3.593, 3.918, 8.667], [6.387, 5.992, 8.667], [9.181, 8.066, 8.667], [-6.387, 11.524, 8.667], [3.992, 0.461, 8.667], [6.786, 2.535, 8.667], [9.581, 4.61, 8.667], [-0.399, 12.215, 8.667], [9.98, 1.152, 8.667], [12.774, 3.227, 8.667], [5.589, 12.906, 8.667], [-2.395, 11.985, 7.0], [-1.996, 8.528, 7.0], [0.798, 10.602, 7.0], [3.593, 12.676, 7.0], [1.198, 7.145, 7.0], [3.992, 9.219, 7.0], [6.786, 11.293, 7.0], [1.597, 3.688, 7.0], [4.391, 5.762, 7.0], [7.185, 7.836, 7.0], [-5.19, 9.91, 7.0], [1.996, 0.23, 7.0], [4.79, 2.305, 7.0], [7.585, 4.379, 7.0], [10.379, 6.453, 7.0], [7.984, 0.922, 7.0], [10.778, 2.996, 7.0], [-1.597, 5.07, 7.0], [13.972, 1.613, 7.0]]}, "structure_after_dft": {"cell_A": [[15.169, 0.0, 0.0], [-7.585, 13.137, 0.0], [0.0, 0.0, 30.134]], "symbols": ["Zr", "Se", "Se", "Zr", "Se", "Se", "Zr", "Se", "Se", "Zr", "Se", "Se", "Zr", "Se", "Se", "Zr", "Se", "Se", "Zr", "Se", "Se", "Zr", "Se", "Se", "Zr", "Se", "Se", "Zr", "Se", "Se", "Zr", "Se", "Se", "Zr", "Se", "Se", "Zr", "Se", "Se", "Zr", "Se", "Se", "Zr", "Se", "Se", "Zr", "Se", "Se", "Se", "Se", "Se", "Se", "Se", "Se", "Se", "Se", "Se", "Se", "Se", "Se", "Se", "Se", "Se", "Se", "Se", "Se", "Se", "Nb", "Nb", "Nb", "Nb", "Nb", "Nb", "Nb", "Nb", "Nb", "Nb", "Nb", "Nb", "Nb", "Nb", "Nb", "Nb", "Nb", "Nb", "Nb", "Se", "Se", "Se", "Se", "Se", "Se", "Se", "Se", "Se", "Se", "Se", "Se", "Se", "Se", "Se", "Se", "Se", "Se", "Se", "Se", "Se", "Se", "Se", "Se", "Se", "Se", "Se", "Se", "Se", "Se", "Se", "Se", "Se", "Se", "Se", "Se", "Se", "Se", "Nb", "Nb", "Nb", "Nb", "Nb", "Nb", "Nb", "Nb", "Nb", "Nb", "Nb", "Nb", "Nb", "Nb", "Nb", "Nb", "Nb", "Nb", "Nb", "Se", "Se", "Se", "Se", "Se", "Se", "Se", "Se", "Se", "Se", "Se", "Se", "Se", "Se", "Se", "Se", "Se", "Se", "Se"], "positions_A": [[3.676, 9.588, 21.575], [3.679, 11.774, 23.147], [5.582, 10.68, 20.021], [1.78, 12.872, 21.594], [1.778, 15.069, 23.148], [3.668, 13.961, 20.021], [-0.114, 16.158, 21.574], [-0.116, 18.348, 23.142], [1.784, 17.26, 20.008], [-2.013, 19.444, 21.573], [-2.016, 21.626, 23.147], [-0.118, 20.545, 20.011], [7.47, 9.59, 21.593], [7.471, 11.783, 23.147], [9.366, 10.682, 20.014], [5.572, 12.873, 21.577], [5.567, 15.063, 23.147], [7.467, 13.978, 20.022], [3.675, 16.158, 21.576], [3.676, 18.343, 23.148], [5.574, 17.253, 20.014], [1.779, 19.442, 21.584], [1.78, 21.631, 23.152], [3.677, 20.529, 20.023], [11.26, 9.589, 21.584], [11.258, 11.782, 23.148], [13.15, 10.686, 20.023], [9.366, 12.874, 21.576], [9.371, 15.062, 23.147], [11.265, 13.962, 20.006], [7.468, 16.158, 21.593], [7.469, 18.348, 23.152], [9.359, 17.247, 20.011], [5.572, 19.441, 21.583], [5.572, 21.631, 23.147], [7.475, 20.541, 20.023], [15.054, 9.59, 21.583], [15.052, 11.778, 23.152], [16.948, 10.685, 20.014], [13.157, 12.874, 21.582], [13.158, 15.062, 23.142], [15.062, 13.966, 20.012], [11.26, 16.156, 21.574], [11.26, 18.346, 23.142], [13.157, 17.252, 20.022], [9.366, 19.441, 21.583], [9.369, 21.633, 23.147], [11.254, 20.536, 20.006], [-4.404, 11.767, 16.685], [-3.987, 8.29, 16.626], [-1.207, 10.371, 16.624], [1.594, 12.442, 16.721], [-0.796, 6.922, 16.621], [2.014, 8.993, 16.683], [4.781, 11.048, 16.621], [-0.402, 3.461, 16.718], [2.394, 5.552, 16.681], [5.177, 7.614, 16.669], [7.988, 9.678, 16.716], [0.016, -0.002, 16.618], [2.791, 2.06, 16.67], [5.589, 4.148, 16.578], [8.402, 6.213, 16.68], [5.969, 0.678, 16.679], [8.796, 2.771, 16.666], [11.572, 4.821, 16.685], [11.966, 1.399, 16.624], [-3.254, 10.165, 14.996], [-2.793, 6.621, 14.996], [0.051, 8.798, 14.996], [2.746, 10.866, 15.001], [0.416, 5.23, 15.005], [3.171, 7.374, 15.003], [6.08, 9.409, 15.001], [0.785, 1.946, 15.002], [3.498, 3.912, 15.0], [6.429, 6.076, 15.0], [9.117, 8.087, 15.005], [-6.387, 11.469, 15.001], [4.002, 0.443, 15.003], [6.836, 2.454, 15.0], [9.594, 4.632, 15.003], [-0.343, 12.259, 15.005], [9.9, 1.086, 15.002], [12.823, 3.249, 15.001], [5.584, 12.909, 14.994], [-4.408, 11.769, 13.33], [-3.991, 8.283, 13.369], [-1.212, 10.378, 13.37], [1.591, 12.439, 13.298], [-0.788, 6.922, 13.372], [2.018, 8.996, 13.331], [4.786, 11.042, 13.373], [-0.403, 3.465, 13.3], [2.39, 5.548, 13.335], [5.172, 7.614, 13.343], [7.992, 9.678, 13.302], [0.018, 0.006, 13.375], [2.794, 2.056, 13.343], [5.589, 4.147, 13.404], [8.4, 6.219, 13.335], [5.975, 0.676, 13.336], [8.798, 2.775, 13.346], [11.574, 4.816, 13.33], [11.958, 1.398, 13.372], [-2.395, 11.985, 10.309], [-1.996, 8.528, 10.309], [0.798, 10.602, 10.309], [3.593, 12.676, 10.309], [1.198, 7.145, 10.309], [3.992, 9.219, 10.309], [6.786, 11.293, 10.309], [1.597, 3.688, 10.309], [4.391, 5.762, 10.309], [7.185, 7.836, 10.309], [-5.19, 9.91, 10.309], [1.996, 0.23, 10.309], [4.79, 2.305, 10.309], [7.585, 4.379, 10.309], [10.379, 6.453, 10.309], [7.984, 0.922, 10.309], [10.778, 2.996, 10.309], [-1.597, 5.07, 10.309], [13.972, 1.613, 10.309], [-3.194, 10.141, 8.659], [-2.794, 6.684, 8.659], [0.0, 8.758, 8.659], [2.794, 10.832, 8.659], [0.399, 5.301, 8.659], [3.194, 7.375, 8.659], [5.988, 9.449, 8.659], [0.798, 1.844, 8.659], [3.593, 3.918, 8.659], [6.387, 5.992, 8.659], [9.181, 8.066, 8.659], [-6.387, 11.524, 8.659], [3.992, 0.461, 8.659], [6.786, 2.535, 8.659], [9.581, 4.61, 8.659], [-0.399, 12.215, 8.659], [9.98, 1.152, 8.659], [12.774, 3.227, 8.659], [5.589, 12.906, 8.659], [-2.395, 11.985, 6.992], [-1.996, 8.528, 6.992], [0.798, 10.602, 6.992], [3.593, 12.676, 6.992], [1.198, 7.145, 6.992], [3.992, 9.219, 6.992], [6.786, 11.293, 6.992], [1.597, 3.688, 6.992], [4.391, 5.762, 6.992], [7.185, 7.836, 6.992], [-5.19, 9.91, 6.992], [1.996, 0.23, 6.992], [4.79, 2.305, 6.992], [7.585, 4.379, 6.992], [10.379, 6.453, 6.992], [7.984, 0.922, 6.992], [10.778, 2.996, 6.992], [-1.597, 5.07, 6.992], [13.972, 1.613, 6.992]]}}], "notes_on_the_results": {"notes": ["the contact's top layer has distorted, by up to 0.10 Å, as in a charge density wave that fits this cell or by the sheet's pull, while the slab's bottom was held flat, so the barriers and the step in the vacuum level include any change that this makes in the contact"]}, "run_times": ["starting structure from the learned potential PET-MAD (162 atoms): 26 s on 16 vCPUs (Intel Xeon).", "r²SCAN+rVV10 relaxation in our DFT code, 2 runs (162 atoms): 1,454 to 5,581 s each on 60 vCPUs (AMD EPYC).", "r²SCAN+rVV10 single point in our DFT code (162 atoms): 320 s on 60 vCPUs (AMD EPYC).", "r²SCAN+rVV10 single points on the whole and its two parts in our DFT code (162 atoms): 444 s on 60 vCPUs (AMD EPYC)."]}